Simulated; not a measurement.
{"material": "amorphous Sb₂₇Se₇₃", "family": "infrared chalcogenide glasses", "design": {"base": "Se", "second": "Sb", "second_percent": 27, "third": null, "third_percent": 0, "fourth": null, "fourth_percent": 0}, "nominal_atomic_percent": {"Sb": 27.0, "Se": 73.0}, "method": "One cell of this glass. A learned potential (a NEP) made a melt of about 100 atoms at 1400 K. The DFT code then cooled it on r²SCAN+rVV10's own forces, from 1200 to 300 K at 14 K/ps under 0.3 GPa, at Γ, with large-core PAW datasets, a cutoff of 300 eV, a smearing of 0.15 eV, steps of 10 fs and a loose convergence of the electrons. It then relaxed the atoms and the volume at 0 K, with its usual datasets. One cell's values scatter about the glass's. The load was chosen to bring six trial glasses near their measured densities when a learned potential cooled them. So fast a quench leaves more disorder than a real glass has, and the composition may really crystallise or unmix. The DFT code calculated the cells in r²SCAN+rVV10 at Γ, without spin. A cell counts as relaxed if no force is over 0.15 eV/Å. A learned potential proposes how the ions follow a strain or a field, and directions in which it slides are pinned. That can leave one cell's modulus a fifth too high. The moduli are Voigt's averages, an upper bound. Neighbours are counted within 0.4 Å of the sum of their covalent radii but not across four-membered rings, and their means are over the atoms. The mean bond length averages each kind of bond's median. The formation energy is from the elements' crystals, in the same build and at the same cutoff but on their own k-meshes, with no correction. The electrons' responses are plain r²SCAN's. ε∞ and the Born charges are by perturbation theory, on a shifted 2×2×2 mesh. The spectrum is the DFT code's, of independent electrons on a 2×2×2 mesh, with the empty bands raised by HSE06's shift. Tauc's line is fitted where α is 100,000 to 400,000 per cm. The index is at 1550 nm, from that spectrum alone. The index leaves out the defects' absorption, below the Tauc gap or under 0.25 eV in r²SCAN. From that cut up to the foot of the range of Tauc's fit, or to 0.2 eV above the cut if that is higher, ε₂ is capped by a curve of Tauc's form, (1 − cut/E)², which is scaled to meet the spectrum there, so that ε₂ falls to zero with no step. That shape is a choice. The cut, and the share of ε₂ that the cap keeps, are the whole glass's. A nearly gapless cell's index can be a fifth from the others'. In plain r²SCAN this cell's gap is 1.12 eV at Γ, but 0.99 eV on the spectrum's mesh, so a gap at Γ overstates its band gap.", "check_against_measurements": "None of these values has been checked against measurements.", "atoms_in_the_cell": {"Sb": 26, "Se": 71}, "density_g_per_cm3": 4.857, "youngs_modulus_gpa": null, "mean_coordination": 2.268, "mean_bond_length_angstrom": 2.546, "formation_energy_ev_per_atom": -0.097, "static_dielectric_constant": 13.874, "refractive_index": 2.935, "tauc_gap_ev": 1.558, "bulk_modulus_gpa": null, "shear_modulus_gpa": null, "electronic_dielectric_constant": 8.786, "hse06_gap_between_levels_at_gamma_ev": 1.556, "failures": [], "structure_relaxed_by_dft": {"cubic_cell_side_angstrom": 14.421, "positions_angstrom": {"Sb": [[7.062, 7.989, 12.527], [4.542, 4.741, 1.706], [13.3, 1.681, 5.011], [0.084, 11.73, 12.77], [5.395, 5.867, 5.382], [3.872, 8.511, 8.086], [8.513, 4.829, 0.919], [5.839, 13.386, 4.844], [11.067, 6.057, 12.352], [8.431, 5.556, 9.806], [3.138, 11.078, 2.862], [13.662, 11.727, 2.832], [9.754, 11.869, 4.989], [1.727, 7.39, 2.618], [7.638, 9.521, 7.697], [0.396, 8.147, 8.964], [4.993, 13.818, 8.322], [5.725, 1.828, 12.719], [13.429, 5.79, 5.545], [9.393, 6.516, 4.514], [2.646, 1.057, 3.758], [2.253, 3.88, 6.84], [6.641, 1.419, 2.087], [1.907, 2.926, 13.516], [12.758, 0.014, 10.795], [12.769, 1.161, 0.666]], "Se": [[7.83, 10.139, 5.142], [11.218, 2.019, 8.286], [1.499, 6.332, 6.177], [14.043, 4.992, 10.232], [13.854, 8.489, 14.339], [3.076, 3.905, 11.174], [2.349, 3.649, 4.235], [9.376, 4.173, 11.809], [5.683, 13.407, 2.232], [4.91, 13.843, 12.153], [5.41, 10.543, 8.613], [13.827, 4.833, 3.162], [9.561, 0.766, 9.394], [4.525, 5.034, 7.659], [9.015, 11.836, 12.279], [10.814, 13.007, 13.24], [1.458, 9.541, 4.097], [4.875, 8.407, 5.683], [12.244, 13.954, 2.624], [6.221, 5.007, 14.102], [6.686, 9.702, 1.325], [4.877, 1.371, 5.13], [13.269, 3.312, 11.715], [0.16, 1.279, 9.372], [3.115, 9.594, 11.556], [6.476, 13.458, 10.461], [1.572, 5.692, 11.355], [2.437, 5.18, 0.294], [7.538, 6.452, 2.712], [0.775, 9.096, 11.424], [5.367, 6.802, 10.957], [12.409, 9.117, 9.243], [12.705, 4.502, 13.703], [2.711, 12.983, 9.263], [9.045, 9.74, 1.634], [12.761, 8.352, 1.997], [13.42, 11.989, 5.463], [11.865, 0.273, 6.727], [3.918, 1.635, 0.188], [11.166, 7.747, 7.762], [8.473, 2.883, 4.855], [13.786, 12.097, 10.332], [9.638, 11.874, 2.351], [10.111, 11.215, 10.231], [7.799, 5.861, 6.456], [12.075, 6.081, 2.144], [4.556, 1.866, 9.008], [1.011, 0.358, 5.685], [10.797, 5.571, 8.594], [8.92, 7.968, 10.658], [10.367, 4.11, 4.086], [14.207, 0.041, 13.046], [6.203, 10.385, 11.92], [1.413, 12.829, 1.953], [8.851, 11.776, 8.348], [2.13, 0.556, 10.42], [12.213, 11.19, 13.908], [11.794, 10.255, 5.355], [1.748, 8.79, 0.416], [0.489, 2.051, 1.599], [1.718, 9.994, 7.76], [9.741, 6.948, 14.4], [3.81, 7.567, 12.586], [4.312, 7.302, 2.382], [13.562, 3.591, 6.879], [7.781, 1.137, 14.191], [8.746, 0.927, 3.574], [7.931, 0.726, 7.696], [6.598, 2.652, 7.926], [6.183, 11.332, 14.166], [3.597, 12.121, 5.204]]}}, "notes_on_the_results": {"why_null": "Values of youngs_modulus_gpa, bulk_modulus_gpa and shear_modulus_gpa that aren't known to be sound are left out."}, "run_times": ["melt and quench on a learned NEP in LAMMPS, and an anneal on PET-MAD-S 1.6, of which only 4 hot melts are used here, 6 runs (97 to 103 atoms): 683 to 880 s each on 4 vCPUs (Intel Xeon).", "r²SCAN+rVV10 dynamics in the DFT code, for one of a quench's four stages, 16 runs (97 to 103 atoms): 2,332 to 11,401 s each on 16 vCPUs (AMD EPYC, Intel Xeon).", "r²SCAN+rVV10 relaxation, 4 runs (97 to 103 atoms): 112 to 478 s each on 8 vCPUs (AMD EPYC, Intel Xeon).", "r²SCAN+rVV10 elastic constants in the DFT code, with the ions' moves proposed by the learned potential PET-MAD-S 1.6, 4 runs (97 to 103 atoms): 311 to 478 s each on 16 vCPUs (Intel Xeon).", "r²SCAN optical spectrum and HSE06 levels in the DFT code, 4 runs (97 to 103 atoms): 157 to 425 s each on 16 vCPUs (AMD EPYC, Intel Xeon).", "r²SCAN response to a field in the DFT code, 4 runs (97 to 103 atoms): 343 to 728 s each on 16 vCPUs (AMD EPYC, Intel Xeon).", "r²SCAN+rVV10 force constants in the DFT code, along moves proposed by the learned potential PET-MAD-S 1.6, 4 runs (97 to 103 atoms): 193 to 362 s each on 16 vCPUs (AMD EPYC, Intel Xeon)."]}